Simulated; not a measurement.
{"title": "On bare CoO(100), one Co atom takes 2 CH₃COO", "sort": "removal by an acid", "process": "A model of a step in thermal atomic layer etching. Materials and reagents are varied systematically, so this pair needn't be a known or workable etch.", "surface": "bare CoO(100). The reacting atom is one of the top Co atoms, chosen for its low coordination. It starts with 5 O as neighbours.", "notation": "Each energy is that of its equation's right side less the left, so it's negative where energy is released. What isn't in square brackets is a gas.", "series": [{"series": "On oxides, a metal atom takes 2 CH₃COO", "what_changes": "the surface", "here": "bare CoO(100)"}, {"series": "On the (100) face of a rock-salt oxide, a metal atom takes 2 CH₃COO", "what_changes": "the compound", "here": "CoO"}, {"series": "On bare CoO(100), one Co atom takes 2 of an anionic ligand", "what_changes": "the ligand", "here": "CH₃COO"}, {"series": "On bare CoO(100), one Co atom takes one CH₃COO after another", "what_changes": "their number", "here": 2}, {"series": "On oxides, a metal atom takes as many CH₃COO as its valence", "what_changes": "the surface", "here": "bare CoO(100)"}], "method": {"slab": "The slab was cut from the crystal, at r²SCAN+rVV10's lattice, as a stoichiometric and nonpolar one whose ending the learned potential PET-MAD chose. Both its sides were relaxed in r²SCAN+rVV10 before its lowest atoms were held. Its ions start in high spin, in an antiferromagnetic order. The searches for lower electronic states keep that order, and no Hubbard U is used. For this record DFT relaxed all but the 32 held atoms of the slab's 128 (Co₆₄O₆₄), in a periodic cell of 11.94 by 12.27 Å at 76° (1.42 nm²) that is 25 Å high.", "dft": "Plane-wave PAW DFT in our DFT code, with a cutoff of 570 eV (around which the plane waves fade out), the Γ point alone, Gaussian smearing of 0.02 eV and a dipole correction. Each gas is one molecule in a box, at the same cutoff. Structures were converged on r²SCAN+rVV10's own forces, to 0.03 eV/Å unless a doubt says otherwise, by our optimiser, in which a learned potential only chooses the next point. Each energy is then a single point with a search for lower electronic states, magnetic ones included. The values in HSE06-D3(BJ), rev-vdW-DF2 and RPBE are such single points on r²SCAN+rVV10's structures, and not those methods' own minima or saddles. RPBE has no dispersion term, so can put a state that dispersion binds, as it does a large adsorbed molecule, far too high.", "search": "Each changed surface was searched with the potential PET-MAD-S 1.6, learned from r²SCAN without spin, with D3(BJ) added, in 432 to 624 relaxations from random starts, short hot dynamics, ligands placed anew, hops of anions and hops of protons. That potential was shown Mg in place of Co, and Zn for the reacting atom. The lowest forms were then annealed and ranked again by a second learned potential, for further starts. Only forms in which every ligand is whole and bonded to the reacting atom, and no other metal atom has moved by over 1.6 Å, were counted. Those counts include a deeper search, from new starts and with more moves of anions, for the surface with 1 CH₃COO on its Co atom and 1 H on its O atoms, the surface with 2 CH₃COO on its Co atom and 2 H on its O atoms and the surface without its Co atom and with 2 H in its place. The vacancy was also searched without the limit on moves, which gained 0.1 eV at most. Molecules' shapes and spins were searched with the learned potential OrbMol-v2. DFT relaxed the lowest one or few of each, and its own lowest is given. A lower form may exist.", "crystal": "The bulk crystal is CoO in the space group Fm-3m, relaxed in r²SCAN+rVV10, with a 8×8×8 mesh of k-points. It starts as an antiferromagnet, and its largest moment in μB ends at 2.6 in HSE06-D3(BJ), 2.4 in RPBE, 2.4 in rev-vdW-DF2 and 2.5 in r²SCAN+rVV10."}, "known_errors": ["This sort missed our check against whether acetylacetone etches oxide powders continuously, a little or not at all, which tests only an order. Over 9 cases, the energy of an atom's whole removal from one flat face in r²SCAN+rVV10 put 7 of 20 like pairs (35%) in the measured order, where the mark was 75% and chance gives 50%. So these energies alone don't tell which oxides an acid etches. No other acid was tested. Split afterwards, 4 of 6 pairs of one valence were right, but only 3 of the other 14. The likely reason is that these energies lack the entropy of the gas that is used up, and so favour a metal that takes more ligands.", "A search with twice the effort and another seed led DFT to a form of one of the changed surfaces over 0.1 eV lower in 11 of 46 repeated cases (by up to 1.33 eV). Those repeats were made without any deeper search. On halides, slabs with 1.5 to 2.1 times the atoms changed 12 cases' energies by 0.076 eV on average (2.1% of their mean size), and by at most 0.22. VASP, on the same structures and where it found the same total moments, changed 26 cases' energies by 0.035 eV on average (1.3% of their mean size), and by at most 0.18. A finer k-mesh changed 24 cases' energies by 0.007 eV on average (0.2% of their mean size), and by at most 0.08.", "With two or more ligands on the atom, one search alone can miss a far lower form. ", "Molecules and crystals passed our check of the changes between like cases, against measured or tabulated enthalpies, which include the vibrations that these energies lack. r²SCAN+rVV10's mean errors, with their shares of the enthalpies' mean size, were 0.17 eV (5%) for 19 sublimations of halides, 0.10 eV (9%) for 13 gaseous dimers and adducts, 0.31 eV (33%) for 9 gas reactions that each exchange two to four F for Cl (half of it from InF₃ alone) and 0.33 eV (35%) for 4 reactions that form gaseous acetylacetonates. In the first two groups its values mostly lie above the enthalpies. On r²SCAN+rVV10's structures the four shares were 4, 8, 50 and 52% in HSE06-D3(BJ); 11, 10, 39 and 46% in rev-vdW-DF2; 43, 42, 41 and 53% in RPBE; 4, 5, 35 and 24% in ωB97M-V.", "Energies are electronic ones, extrapolated to no smearing, with no zero-point, thermal or entropy terms and no spin–orbit coupling. They hold for this slab and coverage, and the slab's size wasn't varied for this case.", "These are differences between minima. No barrier was calculated, nor any decomposition of the ligands, and each gas is the one written molecule, though some would condense or form larger ones."], "doubts": ["Some of these results are doubtful; see the notes after them."], "values": [{"quantity": "energy to take up the last ligand from its acid", "definition": "[the surface with 1 CH₃COO on its Co atom and 1 H on its O atoms] + CH₃COOH → [the surface with 2 CH₃COO on its Co atom and 2 H on its O atoms]", "eV": {"r²SCAN+rVV10": -1.49, "HSE06-D3(BJ)": -0.99, "rev-vdW-DF2": -1.76, "RPBE": -0.62}, "agreement": "The 3 methods with dispersion agree on the sign, and span 0.77 eV, or 52% of r²SCAN+rVV10's value. RPBE, without dispersion, has the same sign as r²SCAN+rVV10."}, {"quantity": "energy for the atom to leave with its ligands", "definition": "[the surface with 2 CH₃COO on its Co atom and 2 H on its O atoms] → [the surface without its Co atom and with 2 H in its place] + Co(CH₃COO)₂", "eV": {"r²SCAN+rVV10": 3.41, "HSE06-D3(BJ)": 3.05, "rev-vdW-DF2": 3.01, "RPBE": 1.04}, "agreement": "The 3 methods with dispersion agree on the sign, and span 0.40 eV, or 12% of r²SCAN+rVV10's value. RPBE, without dispersion, has the same sign as r²SCAN+rVV10."}, {"quantity": "energy of the whole removal from this site", "definition": "[the starting surface] + 2 CH₃COOH → [the surface without its Co atom and with 2 H in its place] + Co(CH₃COO)₂", "eV": {"r²SCAN+rVV10": 0.35, "HSE06-D3(BJ)": 0.6, "rev-vdW-DF2": -0.13, "RPBE": -0.06}, "agreement": "The 3 methods with dispersion disagree on the sign, and span 0.73 eV, at least twice the size of r²SCAN+rVV10's value. RPBE, without dispersion, has the opposite sign to r²SCAN+rVV10."}, {"quantity": "energy of the whole removal from the bulk crystal", "definition": "[one Co atom's share of the bulk crystal] + 2 CH₃COOH → Co(CH₃COO)₂ + H₂O", "eV": {"r²SCAN+rVV10": 1.01, "HSE06-D3(BJ)": 0.89, "rev-vdW-DF2": 0.87, "RPBE": 0.13}, "agreement": "The 3 methods with dispersion agree on the sign, and span 0.14 eV, or 14% of r²SCAN+rVV10's value. RPBE, without dispersion, has the same sign as r²SCAN+rVV10."}], "notes": ["With 2 CH₃COO, a form with a ligand on a neighbouring atom may lie lower.", "For Co(CH₃COO)₂, a form whose total moment is 2 μB smaller lies only 0.18 eV higher in r²SCAN+rVV10. The other methods didn't calculate it.", "In rev-vdW-DF2 a slab has next to no gap where r²SCAN+rVV10 gives it one, so those values are less sure.", "HSE06-D3(BJ)'s values are less sure, since the program warned of the starting surface, the surface with 1 CH₃COO on its Co atom and 1 H on its O atoms, the surface with 2 CH₃COO on its Co atom and 2 H on its O atoms and the surface without its Co atom and with 2 H in its place (dispersion reference change).", "D3's coefficients for Co switch near these structures, by a step of about 0.08 eV for each such atom, so HSE06-D3(BJ)'s values, and any that build on them, are less sure."], "states": {"about": "All of these are r²SCAN+rVV10's, unless a key names another method. An atom's number is its place in the cell, and a bonded neighbour is any atom within about 1.3 times the sum of the covalent radii. Atoms' moments are Hirshfeld's. A slab's gap and edges are those of the whole thin slab at its k-points, surface states and underside included, so they aren't the material's own. Where a molecule has no bound empty level, its LUMO is a state of its box. The dipole is the whole cell's, and is positive where its positive end is on top. Numbers differ from state to state. Positions are those of the reacting atom, its ligands and their bonded neighbours, or of the atoms around a vacancy, with the vacuum along +z.", "each": [{"state": "the starting surface", "formula": "Co₆₄O₆₄", "bonded_neighbours_Å": {"Co55": "O103 2.09, O106 2.09, O81 2.10, O108 2.12, O105 2.12"}, "bonds_that_tie_it_to_the_surface_Å": {"Co55": [2.09, 2.09, 2.1, 2.12, 2.12]}, "bader_charges_e": {"Co55": 1.3}, "moments_muB": {"cell": 0.0, "Co55": 2.58, "sizes on the other Co": "2.53 to 2.58"}, "gap_eV": {"r²SCAN+rVV10": 1.05, "HSE06-D3(BJ)": 3.11}, "band_edges_from_the_vacuum_eV": {"r²SCAN+rVV10": {"highest_filled": -4.02, "lowest_empty": -2.96}, "HSE06-D3(BJ)": {"highest_filled": -5.07, "lowest_empty": -1.96}}, "dipole_e_Å": -0.01, "positions_Å": "Co55 2.99 6.04 12.30; O81 2.99 5.98 10.21; O103 1.49 7.51 12.33; O105 1.49 4.53 12.33; O106 4.48 7.51 12.33; O108 4.48 4.53 12.33"}, {"state": "the surface with 1 CH₃COO on its Co atom and 1 H on its O atoms", "formula": "Co₆₄C₂H₄O₆₆", "other_starts_relaxed_by_dft_lie_higher_by_eV": [0.04, 0.04], "bonded_neighbours_Å": {"Co55": "O129 2.01, O108 2.05, O81 2.11, O105 2.13, O106 2.21", "H136": "O103 0.97"}, "bonds_that_tie_it_to_the_surface_Å": {"Co55": [2.05, 2.11, 2.13, 2.21]}, "ligands'_bonds_to_metal_atoms_Å": ["CH₃COO: O129–Co55 2.01, O132–Co56 2.00"], "rise_from_its_starting_place_Å": 0.12, "bader_charges_e": {"Co55": 1.34, "O129": -1.27, "O132": -1.27, "sum over the ligands": -0.74}, "moments_muB": {"cell": 0.0, "Co55": 2.58, "sizes on the other Co": "2.53 to 2.58"}, "gap_eV": {"r²SCAN+rVV10": 1.05, "HSE06-D3(BJ)": 3.14}, "dipole_e_Å": 0.04}, {"state": "the surface with 2 CH₃COO on its Co atom and 2 H on its O atoms", "formula": "Co₆₄C₄H₈O₆₈", "other_starts_relaxed_by_dft_lie_higher_by_eV": [0.02, 0.02], "bonded_neighbours_Å": {"Co55": "O106 1.89, O108 1.92, O140 1.99, O133 2.14", "H129": "O105 0.97", "H144": "O103 0.97"}, "bonds_that_tie_it_to_the_surface_Å": {"Co55": [1.89, 1.92]}, "ligands'_bonds_to_metal_atoms_Å": ["CH₃COO: O130–Co49 2.03, O133–Co55 2.14, O133–Co60 2.04", "CH₃COO: O137–Co62 2.04, O140–Co55 1.99"], "rise_from_its_starting_place_Å": 0.75, "bader_charges_e": {"Co55": 1.23, "O130": -1.25, "O133": -1.26, "O137": -1.25, "O140": -1.28, "sum over the ligands": -1.47}, "moments_muB": {"cell": 0.0, "Co55": 2.46, "sizes on the other Co": "2.51 to 2.59"}, "gap_eV": {"r²SCAN+rVV10": 0.98, "HSE06-D3(BJ)": 3.14}, "band_edges_from_the_vacuum_eV": {"r²SCAN+rVV10": {"highest_filled": -3.64, "lowest_empty": -2.66}, "HSE06-D3(BJ)": {"highest_filled": -4.72, "lowest_empty": -1.57}}, "dipole_e_Å": 0.28, "positions_Å": "Co49 5.98 8.98 12.45; Co55 3.98 6.01 13.05; Co60 6.31 5.96 12.34; Co62 3.05 2.91 12.43; O103 1.19 7.53 12.48; O105 1.20 4.52 12.36; O106 4.27 7.74 12.33; O108 4.57 4.35 12.30; H129 1.74 4.84 13.10; O130 6.01 8.49 14.42; C131 5.83 7.37 14.92; C132 5.69 7.25 16.42; O133 5.72 6.25 14.27; H134 5.99 8.17 16.91; H135 4.63 7.05 16.64; H136 6.26 6.40 16.78; O137 2.94 3.27 14.44; C138 2.78 4.35 15.05; C139 2.69 4.33 16.55; O140 2.70 5.50 14.48; H141 1.96 5.06 16.89; H142 2.44 3.34 16.91; H143 3.66 4.62 16.95; H144 1.75 7.33 13.24"}, {"state": "CH₃COOH", "formula": "C₂H₄O₂", "bonded_neighbours_Å": {"H1": "O2 0.97"}, "bader_charges_e": {"H1": 0.59, "O5": -1.23}}, {"state": "the surface without its Co atom and with 2 H in its place", "formula": "Co₆₃H₂O₆₄", "other_starts_relaxed_by_dft_lie_higher_by_eV": [0.19], "bonded_neighbours_Å": {"H128": "O105 0.97", "H129": "O104 0.97", "O105": "H128 0.97, Co59 2.07, Co49 2.09, Co25 2.14", "O80": "Co27 2.03, Co23 2.03, Co25 2.05, Co47 2.07, Co14 2.07", "O104": "H129 0.97, Co61 2.03, Co54 2.04, Co27 2.22", "O102": "Co52 2.01, Co55 2.03, Co50 2.05, Co14 2.11", "O107": "Co60 1.94, Co61 2.02, Co59 2.02, Co47 2.08", "Co55": "O102 2.03, O78 2.03, O99 2.03, O96 2.07", "Co61": "O111 2.00, O107 2.02, O104 2.03, O84 2.10", "Co50": "O103 2.00, O73 2.02, O98 2.05, O102 2.05"}, "moments_muB": {"cell": -3.0, "sizes on the other Co": "2.52 to 2.58"}, "gap_eV": {"r²SCAN+rVV10": 1.03, "HSE06-D3(BJ)": 3.08}, "dipole_e_Å": 0.06, "positions_Å": "Co50 -0.12 6.24 12.24; Co55 2.77 9.10 12.23; Co61 3.20 2.97 12.32; O80 2.99 5.97 10.12; O102 1.33 7.68 12.38; O104 1.61 4.23 12.49; O105 4.66 7.39 12.37; O107 4.70 4.32 12.35; H128 3.91 7.10 12.92; H129 1.80 4.95 13.10"}, {"state": "Co(CH₃COO)₂", "formula": "CoC₄H₆O₄", "other_starts_relaxed_by_dft_lie_higher_by_eV": [0.18], "bonded_neighbours_Å": {"Co1": "O12 2.00, O2 2.00, O5 2.00, O9 2.00, C3 2.33, C10 2.33"}, "bader_charges_e": {"Co1": 1.3, "O2": -1.22, "O5": -1.22, "O9": -1.22, "O12": -1.22}, "moments_muB": {"molecule": 3.0, "Co1": 2.64}, "homo_lumo_gap_eV": {"r²SCAN+rVV10": 2.31, "HSE06-D3(BJ)": 5.23}, "positions_Å": "Co1 9.89 9.59 8.02; O2 11.17 10.26 6.64; C3 11.63 11.06 7.51; C4 12.76 11.98 7.18; O5 11.11 11.04 8.67; H6 13.69 11.41 7.25; H7 12.67 12.34 6.16; H8 12.80 12.80 7.89; O9 9.39 7.79 8.72; C10 8.17 8.11 8.56; C11 7.06 7.19 8.93; O12 7.93 9.27 8.09; H13 6.30 7.20 8.16; H14 6.60 7.56 9.85; H15 7.44 6.19 9.11"}, {"state": "H₂O", "formula": "H₂O", "bonded_neighbours_Å": {"H1": "O2 0.96"}, "bader_charges_e": {"H1": 0.57, "O2": -1.14}}]}, "notes_on_the_results": {"doubts": ["The relaxation of the surface without its Co atom and with 2 H in its place ran out of steps, with a largest force of 0.04 eV/Å."]}, "run_times": ["r²SCAN+rVV10 relaxation in our DFT code, with the learned potential PET-MAD choosing the steps, 14 runs (128 to 144 atoms): 1,036 to 6,969 s each on 16 vCPUs (AMD EPYC, Intel Xeon).", "r²SCAN+rVV10 single point in our DFT code, with a search for lower electronic states, 11 runs (128 to 144 atoms): 737 to 3,379 s each on 16 vCPUs (AMD EPYC, Intel Xeon, Intel Xeon 6975P-C).", "search for low forms with the learned potential PET-MAD and D3(BJ), 8 runs (129 to 144 atoms): 817 to 4,765 s each on 16 vCPUs (AMD EPYC, Intel Xeon).", "search for low forms with the learned potential PET-MAD and D3(BJ) (128 atoms): 2,340 s on 32 vCPUs (AMD EPYC).", "rev-vdW-DF2 single point in our DFT code, with a search for lower electronic states, 5 runs (128 to 144 atoms): 273 to 726 s each on 16 vCPUs (AMD EPYC, AMD EPYC 9755).", "RPBE single point in our DFT code, with a search for lower electronic states, 5 runs (128 to 144 atoms): 866 to 1,137 s each on 16 vCPUs (AMD EPYC, AMD EPYC 9755).", "HSE06-D3(BJ) single point in our DFT code, with a search for lower electronic states (128 atoms): 78 s on one H200.", "anneals by molecular dynamics, and relaxations with a learned potential, and not DFT, 4 runs (129 to 144 atoms): 76 to 148 s each on one shared H100.", "HSE06-D3(BJ) single point in our DFT code, with a search for lower electronic states, 2 runs (136 to 144 atoms): 110 to 171 s each on one H100.", "search for a molecule's low forms with the learned potential OrbMol-v2, 3 runs (3 to 15 atoms): 8 to 43 s each on 8 vCPUs (AMD EPYC, Intel Xeon).", "r²SCAN+rVV10 relaxation of a molecule in our DFT code, with the learned potential OrbMol-v2 choosing the steps, 4 runs (3 to 15 atoms): 14 to 504 s each on 16 vCPUs (AMD EPYC, Intel Xeon).", "r²SCAN+rVV10 single point of a molecule in our DFT code, with a search for lower electronic states, 2 runs (3 to 8 atoms): 32 to 40 s each on 8 vCPUs (AMD EPYC).", "rev-vdW-DF2 single point of a molecule in our DFT code, with a search for lower electronic states, 2 runs (3 to 8 atoms): 18 to 25 s each on 8 vCPUs (AMD EPYC).", "RPBE single point of a molecule in our DFT code, with a search for lower electronic states, 2 runs (3 to 8 atoms): 11 to 12 s each on 8 vCPUs (AMD EPYC).", "HSE06-D3(BJ) single point of a molecule in our DFT code, with a search for lower electronic states, 2 runs (3 to 8 atoms): 20 to 28 s each on 8 vCPUs (AMD EPYC).", "ωB97M-V single point of a molecule in our DFT code, with a search for lower electronic states, 2 runs (3 to 8 atoms): 66 to 117 s each on 8 vCPUs (AMD EPYC).", "HSE06-D3(BJ) single point in our DFT code, with a search for lower electronic states, 2 runs (129 atoms): 5,246 to 6,693 s each on 16 vCPUs (AMD EPYC).", "r²SCAN+rVV10 single point of a molecule in our DFT code, with a search for lower electronic states, 2 runs (15 atoms): 157 to 164 s each on 16 vCPUs (AMD EPYC).", "rev-vdW-DF2 single point of a molecule in our DFT code, with a search for lower electronic states (15 atoms): 64 s on 16 vCPUs (AMD EPYC).", "RPBE single point of a molecule in our DFT code, with a search for lower electronic states (15 atoms): 43 s on 16 vCPUs (AMD EPYC).", "HSE06-D3(BJ) single point of a molecule in our DFT code, with a search for lower electronic states (15 atoms): 21 s on one H100.", "ωB97M-V single point of a molecule in our DFT code, with a search for lower electronic states (15 atoms): 52 s on one H100.", "r²SCAN+rVV10 single point of the bulk crystal in our DFT code, with a search for lower electronic states (4 atoms): 20 s on 16 vCPUs (AMD EPYC).", "rev-vdW-DF2 single point of the bulk crystal in our DFT code, with a search for lower electronic states (4 atoms): 9 s on 16 vCPUs (AMD EPYC).", "RPBE single point of the bulk crystal in our DFT code, with a search for lower electronic states (4 atoms): 10 s on 16 vCPUs (AMD EPYC).", "HSE06-D3(BJ) single point of the bulk crystal in our DFT code, with a search for lower electronic states (4 atoms): 21 s on one H200."]}